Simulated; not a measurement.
{"formula": "K2Co(HPO3)2·2H2O", "space_group": "C2/m", "property": "refractive index and optical absorption", "method": {"name": "r²SCAN+U by independent particles, moved to HSE06's gap, without excitons, local fields, phonons or spin–orbit coupling", "program": "dft", "known_error": "We have no test on magnets, and in our tests on 54 other crystals with direct gaps over 1.2 eV, it missed the refractive index measured below the gap by 3% on average."}, "notes": ["In a magnet one shift for all transitions is crude, and those within an ion's own shell, which colour many such crystals, are missing.", "The onsets share the error of HSE06's gap. In our tests on 44 magnetic insulators of 3d metals, HSE06 missed the measured gap, mostly an edge of absorption, by 0.7 eV on average, and was usually too wide.", "The remaining notes are on the crystal's structure and ground state.", "In our tests on oxides, the gap in r²SCAN with a U missed measured ones by 0.5 eV on average, and was about as often too wide as too narrow.", "r²SCAN+U can choose the wrong magnetic order, or give one to a crystal that really has none."], "caution": "Some of these results are doubtful; see the notes after them.", "structure": {"cell": {"a": 12.585, "b": 5.318, "c": 7.32, "beta": 115.88}, "sites": [["K", "4i", 0.3373, 0, 0.2134], ["Co", "2a", 0, 0, 0], ["H", "4i", 0.2301, 0, 0.6134], ["H", "8j", 0.0316, 0.1485, 0.3513], ["P", "4i", 0.3505, 0, 0.757], ["O", "4i", 0.0151, 0, 0.7157], ["O", "4i", 0.4223, 0, 0.6343], ["O", "8j", 0.1349, 0.2636, 0.1159]], "relaxed_in": "r²SCAN+U (U = 2.3 eV on Co)", "starting_structure": "a measured one from the Crystallography Open Database"}, "values": {"refractive_index_at_long_wavelengths": 1.56, "electronic_permittivity": 2.45, "refractive_index_at_589_nm": 1.58, "refractive_index_at_589_nm_by_polarisation": {"nearly perpendicular to the ab plane": 1.56, "at 4° from a": 1.57, "along b": 1.6}, "birefringence_at_long_wavelengths": 0.037, "birefringence_at_589_nm": 0.038, "abbe_number": 64, "onset_of_direct_absorption_at_1_per_μm_eV": 5.77, "onset_above_band_gap_eV": 0.75, "onset_of_direct_absorption_at_10_per_μm_eV": 7.48, "direct_absorption_at_589_nm_per_μm": 0, "efficiency_of_an_ideal_solar_cell_0.5_μm_thick_by_direct_absorption_percent": 0.0}, "ground_state": {"method": "r²SCAN+U", "program": "dft", "energy_above_hull_meV_per_atom": 45, "magnetic_order": "antiferromagnetic"}, "notes_on_the_results": {"notes": ["Every transition is moved up by 1.21 eV, which makes the least direct gap 5.02 eV, as in HSE06. That is also its band gap, to within 0.02 eV.", "The transition across r²SCAN+U's least direct gap is forbidden or nearly so: its Kane energy 2|p|²/m is under 0.01 eV. The first transition at that point whose mean Kane energy is 1 eV or more lies 2.43 eV higher.", "Direct absorption that is under 1 per μm, but can still matter in a thick piece, begins at the least direct gap of 5.02 eV.", "Some polarisation reaches 1 per μm at 5.44 eV, but from 5.55 to 5.75 eV none does, and only at 6.91 eV do they all. The first polarisation lies at 39° from a and the last at 8° from c, 85° apart. In between, the strongest absorption falls back to 0.00 per μm, at 5.68 eV.", "Up to 12 eV, the mean ε₂, smoothed, has peaks of 1.4 at 8.3 eV and 2.1 at 11.0 eV.", "A weaker band lies below the main absorption, and the onset at 1 per μm may be either's.", "The remaining notes are on the crystal's structure and ground state.", "The lowest calculated mixture of competing phases rests on the fitted energy of Co, with which that metal's compounds are usually off by 0.1 eV for each of its atoms, and seldom by over 0.3. Alloys and other metal-rich compounds of Co are left out in r²SCAN+U, and one of them might lower the mixture."]}, "run_times": {"this_property": ["HSE06 single point with band energies (38 atoms, 12 k-points, bands at 8 k-points, spin-polarised): 79 s on 16 vCPUs (AMD EPYC).", "r²SCAN+U single point with independent-particle optics, 2 runs (38 atoms, 96 k-points, spin-polarised): 72 s (1 k-point for the optics, 71 empty bands) and 49 min (111 empty bands) on 16 vCPUs (AMD EPYC).", "Together these used 14 vCPU-hours."]}}